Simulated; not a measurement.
{"formula": "RhIrTe4", "space_group": "P2/m", "property": "optical response and colour of a metal", "method": {"name": "r²SCAN+rVV10", "program": "dft", "known_error": "In our tests on 21 metals, its reflectance near 633 nm missed the measured one by 4 percentage points in the median, but by 19 to 28 in copper, TiN and AuAl₂, and in an earlier test by 38 in VN."}, "notes": ["The spectrum is that of independent particles, without local fields or spin–orbit coupling. The free electrons' damping isn't calculated, but taken as 0.1 eV. The transitions between bands are smeared by 0.1 eV, and their lifetimes, which would smooth peaks and dips, are left out.", "A reflectance is a flat surface's at normal incidence, and the colour is that of its mirror reflection in daylight. They and ε are means over polarisations. The film is free-standing and has that mean ε, and the sunlight is AM1.5G. The sphere is far smaller than the wavelength, and a value for a range is a mean over photon energy. The dip is the lowest clear local minimum from 390 to 750 nm, and its place is only rough.", "Local fields would change ε most for light polarised perpendicular to its layers.", "The lowest plasmon is taken as the first energy at which ε₁ rises through zero with an ε₂ under 2, or under 5 if that zero is sharp. The strongest peak of energy loss can lie far higher. Over 8 eV ε₁ often grazes zero, so the plasmon can be many eV wide, and another zero could have counted. Its energy hasn't been tested against measurement."], "structure": {"cell": {"a": 5.42, "b": 3.93, "c": 6.813, "beta": 90.21}, "sites": [["Rh", "1a", 0, 0, 0], ["Ir", "1f", 0, 0.5, 0.5], ["Te", "2m", 0.254, 0, 0.3345], ["Te", "2n", 0.2519, 0.5, 0.8337]], "relaxed_in": "r²SCAN+rVV10", "starting_structure": "a calculated one from the Alexandria database"}, "values": {"unscreened_plasma_energy_of_free_electrons_eV": 4.84, "least_unscreened_plasma_energy_over_polarisations_eV": 3.87, "polarisation_of_plasmon_and_onset": "in the direction in which the crystal conducts best", "lowest_plasmon_eV": 19.35, "interband_onset_eV": null, "reflectance_percent": {"450 nm": 53, "550 nm": 51, "633 nm": 50, "650 nm": 50}, "permittivity_at_633_nm": {"ε1": 2.9, "ε2": 18}, "dip_in_reflectance": {"wavelength_nm": 700, "reflectance_percent": 49}, "interband_ε2": {"0.5 eV": 35, "0.75 eV": 27, "1 eV": 24, "1.25 eV": 17, "1.5 eV": 16, "2 eV": 18, "3 eV": 13, "5 eV": 8.1}, "colour_CIELAB": {"L*": 77, "a*": 0, "b*": -2, "C*": 2}, "sunlight_absorbed_by_an_opaque_piece_percent": 44, "daylight_through_a_10_nm_film_percent": 25, "width_of_hyperbolic_range_eV": 0.0, "absorption_of_a_small_sphere_in_water_um2_per_um3": {"400 to 700 nm": 15, "700 to 1350 nm": 7.0}, "mean_interband_ε2_from_800_to_2500_nm": 22}, "ground_state": {"method": "r²SCAN+rVV10", "program": "dft", "energy_above_hull_meV_per_atom": 39, "magnetic_order": "none"}, "notes_on_the_results": {"notes": ["The free electrons' plasma energy is 4.84 eV (5.3 along b, 5.2 at 5° from c and 3.9 nearly perpendicular to the bc plane). The plasmon is given for light polarised in the direction in which the crystal conducts best. That polarisation's ε₁ first rises through zero at 1.78 eV, but with an ε₂ of 17 that is too damped to count as a plasmon. The lowest zero that is sharp, or has little loss, is the plasmon at 19.35 eV.", "Up to 8 eV, the mean ε₂ of the transitions between bands has a local peak of 10 at 4.8 eV. For light polarised in the direction in which the crystal conducts best, the ε₂ of the transitions between bands is already over 1 at 0.3 eV, the lowest energy that is looked at, so no onset is given. A clear window, in which it stays under 1 just above the plasmon, is looked for only where the plasmon lies under 5 eV.", "At 633 nm, by axis, ε is −1.3 + 20i along c, 1.2 + 19i along b and 8.8 + 16i along a. Depending on the polarisation, the reflectance runs from 45 to 55%, a contrast of 10 points.", "Between 0.5 and 5 eV, a small sphere of it in water absorbs with its most prominent peak at 4.20 eV, where its cross-section for each volume is 60 μm² per μm³ and ε is −2.2 + 5.6i for the polarisation that absorbs most. The sphere's plasmon needs ε₁ near −3.5 and a small ε₂.", "From 1.17 eV to 3.38 eV, ε₁ is negative for one polarisation and positive for another, and that is the widest of several such stretches. But to count as hyperbolic it has to be larger in size than ε₂ in both, and no such range is 0.05 eV wide. Within that stretch it comes nearest at 1.34 eV, where ε is −9.2 + 20i along c and 5.0 + 11i along a."]}, "run_times": {"this_property": ["r²SCAN+rVV10 single point with independent-particle optics (6 atoms, 384 k-points, 96-point k-mesh for the optics, 101 bands, k·p interpolation between the k-points): 39 s on 4 vCPUs (AMD EPYC)."]}}